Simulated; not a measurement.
{"formula": "La2Al2GeS8", "space_group": "Cmc2_1", "property": "electric field gradients and quadrupole couplings", "method": {"name": "r²SCAN", "program": "dft", "known_error": "In our tests on 74 crystals, 83 quadrupole couplings of various elements lay typically 10% from the measured ones, and within 25% four times in five, though small ones can be far off."}, "notes": ["The gradients are for atoms at rest. Vzz is the tensor's principal value of largest size. A coupling is the size of eQVzz/h, for the isotope's tabulated quadrupole moment Q (Stone, IAEA, INDC(NDS)-0833, 2021). A site's number counts its element's sites in the structure's order.", "The remaining notes are on the crystal's structure and ground state.", "The gap in r²SCAN is typically 20 to 30% too narrow, by our tests."], "caution": "Some of these results are doubtful; see the notes after them.", "structure": {"cell": {"a": 17.71, "b": 5.822, "c": 11.518}, "sites": [["La", "8b", 0.1381, 0.0388, 0], ["Al", "8b", 0.1937, 0.4937, 0.2923], ["Ge", "4a", 0, 0.4215, 0.726], ["S", "4a", 0, 0.2035, 0.5706], ["S", "4a", 0, 0.2334, 0.8921], ["S", "8b", 0.0919, 0.3101, 0.2235], ["S", "8b", 0.1902, 0.1327, 0.7423], ["S", "8b", 0.1916, 0.4642, 0.4835]], "relaxed_in": "r²SCAN", "starting_structure": "a guess, made by putting other elements into another crystal's structure, and relaxing or resizing it with learned potentials"}, "values": {"sites": {"La": {"Vzz_1e21_V_per_m2": 10.2, "asymmetry": 0.38, "isotope": "139La", "quadrupole_coupling_size_MHz": 50.6, "highest_NQR_line_MHz": 10.7}, "Al": {"Vzz_1e21_V_per_m2": 1.15, "asymmetry": 0.56, "Vzz_axis": "at 80° to its shortest bond (to S)", "isotope": "27Al", "quadrupole_coupling_size_MHz": 4.07, "highest_NQR_line_MHz": 1.16}, "Ge": {"Vzz_1e21_V_per_m2": 4.67, "asymmetry": 0.72, "isotope": "73Ge", "quadrupole_coupling_size_MHz": 22.1, "highest_NQR_line_MHz": 3.53}, "S1": {"Vzz_1e21_V_per_m2": 16.0, "asymmetry": 0.31, "isotope": "33S", "quadrupole_coupling_size_MHz": 26.8, "highest_NQR_line_MHz": 13.6}, "S2": {"Vzz_1e21_V_per_m2": 16.3, "asymmetry": 0.39, "isotope": "33S", "quadrupole_coupling_size_MHz": 27.3, "highest_NQR_line_MHz": 14.0}, "S3": {"Vzz_1e21_V_per_m2": 12.7, "asymmetry": 0.74, "isotope": "33S", "quadrupole_coupling_size_MHz": 21.4, "highest_NQR_line_MHz": 11.6}, "S4": {"Vzz_1e21_V_per_m2": -3.89, "asymmetry": 0.91, "isotope": "33S", "quadrupole_coupling_size_MHz": 6.53, "highest_NQR_line_MHz": 3.69}, "S5": {"Vzz_1e21_V_per_m2": 3.21, "asymmetry": 0.86, "isotope": "33S", "quadrupole_coupling_size_MHz": 5.39, "highest_NQR_line_MHz": 3.01}}}, "ground_state": {"method": "r²SCAN", "program": "dft", "energy_above_hull_meV_per_atom": 0, "magnetic_order": "none"}, "notes_on_the_results": {"notes": ["By Löwdin's projections, Al's p orbital along the axis of Vzz holds 0.53 electrons, and the two across it 0.57 each on average. These counts move charge from anions to cations, so they compare only between sites with like neighbours, and to about 0.03 electron. In our tests an imbalance of under 0.2 electron followed the gradient poorly.", "Where the asymmetry is near 1, Vzz's sign and axis say little."]}, "run_times": {"this_property": ["r²SCAN single point with electric field gradients (26 atoms, 80 k-points): 19 s on 16 vCPUs (AMD EPYC).", "r²SCAN single point (26 atoms, 80 k-points): 25 s on 16 vCPUs (AMD EPYC).", "Together these used 12 vCPU-minutes."]}}